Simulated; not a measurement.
{"formula": "Sc4OsCl4", "space_group": "C2/c", "property": "elastic stiffness", "method": {"name": "r²SCAN, from the stresses under strains of about 1% with the atoms relaxed, at 0 K", "program": "dft", "known_error": "In our tests of r²SCAN on semiconductors and insulators without moments, the bulk modulus was typically 6% from the measured one (167 crystals), and the shear modulus 4%, mostly too high (57)."}, "notes": ["The constants are the independent ones, in Voigt's notation, with x along a and y in the plane of a and b.", "The first three moduli are a polycrystal's, as Hill's means of Reuss's and Voigt's bounds, and they give the sound speeds and the Debye temperature. The hydrostatic bulk modulus is a single crystal's, in the limit of zero pressure. The minimum conductivity is Cahill's estimate of what vibrations alone would carry in the same solid fully disordered, at high temperature, and isn't the crystal's.", "An elastically stable crystal can still have unstable vibrations.", "The values leave out spin–orbit coupling.", "The remaining notes are on the crystal's structure and ground state.", "With spin–orbit coupling a gap in r²SCAN is usually too narrow, so it needn't be nearer the real one than the gap without."], "values": {"bulk_modulus_GPa": 54.0, "shear_modulus_GPa": 30.3, "young_modulus_GPa": 76.5, "poisson_ratio": 0.26, "elastically_stable": true, "elastic_constants_GPa": {"C11": 72.9, "C12": 41.7, "C13": 31.3, "C22": 81.9, "C23": 30.7, "C33": 134, "C44": 26.2, "C55": 30.0, "C66": 43.8, "C15": -6.1, "C25": 2.1, "C35": -2.7, "C46": -1.9}, "density_g_per_cm3": 4.3, "hydrostatic_bulk_modulus_GPa": 52.9, "bulk_modulus_bounds_GPa": [52.9, 55.2], "shear_modulus_bounds_GPa": [28.2, 32.4], "universal_anisotropy_index": 0.78, "bulk_over_shear_modulus": 1.79, "young_moduli_along_x_y_z_GPa": [48.2, 55.6, 118], "linear_compressibilities_along_x_y_z_per_TPa": [8.5, 6.32, 4.06], "longitudinal_sound_speed_km_per_s": 4.68, "transverse_sound_speed_km_per_s": 2.65, "mean_sound_speed_km_per_s": 2.95, "debye_temperature_K": 314, "minimum_lattice_thermal_conductivity_W_per_m_K": 0.71}, "structure": {"cell": {"a": 11.408, "b": 11.266, "c": 6.147, "beta": 90.77}, "sites": [["Sc", "8f", 0.0774, 0.1822, 0.484], ["Sc", "8f", 0.1803, 0.0772, 0.0135], ["Os", "4e", 0, 0.9903, 0.25], ["Cl", "8f", 0.1205, 0.3025, 0.1011], ["Cl", "8f", 0.1944, 0.3867, 0.6022]], "relaxed_in": "r²SCAN", "starting_structure": "a calculated one from the Materials Project"}, "ground_state": {"method": "r²SCAN", "program": "dft", "energy_above_hull_meV_per_atom": 0, "magnetic_order": "none"}, "notes_on_the_results": {"notes": ["The remaining notes are on the crystal's structure and ground state.", "At its size, the gap in r²SCAN is typically 20 to 40% too narrow, by our tests, and can be under half the real one."]}, "run_times": {"this_property": ["r²SCAN relaxation in a fixed cell for the elastic constants, 9 runs (18 atoms, 128 k-points): from 26 s (3 steps) to 66 s (5 steps) on 16 vCPUs (AMD EPYC), summing to 6.7 min."]}}